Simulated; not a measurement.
{"step": "Si(CH3)(OH)* → SiCH3* + OH*", "face": "Mo(110)", "about": "Part of a network of reactions for the thermal atomic layer deposition of Mo on itself. The slab was cut from the crystal at rev-vdW-DF2's lattice (a = 3.149 Å), and is 6.7 Å thick, with its lowest 50% of atoms held. In rev-vdW-DF2's tests of this slab with Cl, CO and an adatom, a finer k-mesh than the energies' moved an energy of adsorption by up to 0.03 eV (1.5%), a wider cell (where the site was the same) by 0.02 eV (0.8%), and more held layers by 0.02 eV (0.9%), where the percentages are of those energies' mean size. ", "method": "Plane-wave PAW DFT in our DFT code. rev-vdW-DF2 made the structures and vibrations, from starts that learned potentials proposed, and r²SCAN+rVV10, optB88-vdW and RPBE are single points on those structures. optB88-vdW is close kin to rev-vdW-DF2, so their agreement shows little, and RPBE has no dispersion, so it binds large fragments too weakly. A star marks what is adsorbed. Each fragment is alone in its cell on a clean face, where a film that grows is crowded and rough. Energies are electronic, with no zero-point energy unless they say so. The slab is Mo64, with its lowest 32 atoms held, in a cell of 1.12 nm² by 25 Å, with a dipole correction. Its k-mesh is 2×2 shifted for structures and 3×3 for energies, which are extrapolated from a Gaussian smearing of 0.2 eV. Each energy had a search for lower electronic states. rev-vdW-DF2's also tested for a magnet, and the other methods have spin only where it found one. Wavenumbers are with the slab held still, so by the reduced mass the stretch of a bond to one of its atoms is too low, by up to about half where that atom is much the lighter. Reactants and products are each at their lowest found, and apart, from runs that aren't among those timed here. Atoms count as bonded within 1.22 times the sum of their covalent radii plus 0.1 Å, and hollows of different stacking aren't told apart.", "search": "The learned potential PET-MAD began 18 scans and 40 guesses with the bonds half made, and refined the lowest, which it also tried at 24 other places. Another learned potential climbed from 32 copies of the lowest tops. DFT tried 4 of the lowest paths, and a lower one may exist. Moves between sites and conformers are taken to be faster than the step. One calculator jumped between all these structures, which is the likely cause of any warning on its trajectory's energy.", "known_errors": ["Against 15 barriers of small molecules on Ru, Rh, Ir and NiAl, derived from measurements (three are those of functionals that match molecular beams, one of them RPBE), the mean absolute error was 0.41 eV (46% of the mean size) in rev-vdW-DF2, 0.50 (55%) in r²SCAN+rVV10, 0.35 (39%) in optB88-vdW and 0.16 (18%) in RPBE. On average rev-vdW-DF2 put the 7 from the gas 0.56 eV (77%) too low, the 5 splittings on the surface 0.29 eV (31%) too low and the 3 recombinations 0.28 eV (22%) too high. In rev-vdW-DF2, 29 differences between them of over 0.2 eV (0.87 on average) were 58% off, and 86% had the right sign. So rev-vdW-DF2 missed our pass mark (0.2 eV and 25%, with differences under 50% off and 85% right in sign). RPBE met it. Trends between faces are barely tested. No measured case had a halogen, a precursor or a large ligand, or was on Mo or a silicide.", "A random 162 steps were searched again on PET-MAD alone, about three times as hard and from another seed. In rev-vdW-DF2 its top was over 0.1 eV lower (about 14% of a typical barrier) in 24, and that much higher in 11. Only 10 of the lower ones were converged saddles that lead to the products, and those were at most 0.5 eV lower.", "As a test of the program alone, VASP made r²SCAN+rVV10 single points on the same structures for 1099 steps of smaller fragments without spin. Its barriers differed from our DFT code's by a mean 0.004 eV (0.6% of their mean size), and by at most 0.03."], "outcome": "The top is a saddle that was converged on DFT's forces, with a negative curvature along its mode. DFT relaxations from its two sides gave the structures before and after it. Those could stop at 0.05 eV/Å, so either may be a shelf and no true minimum.", "top_above_the_reactants_eV": {"rev-vdW-DF2": 0.2, "r²SCAN+rVV10": 0.25, "optB88-vdW": 0.19, "RPBE": 0.19, "range": "0.06 eV, 29% of their mean size (0.06 eV without RPBE)"}, "reaction_energy_eV": {"rev-vdW-DF2": -0.71, "r²SCAN+rVV10": -0.8, "optB88-vdW": -0.7, "RPBE": -0.72, "range": "0.10 eV, 14% of their mean size (0.10 eV without RPBE)", "signs": "agree"}, "rates": {"about": "By transition-state theory, at kT/h over the highest in free energy of the top and the two sides, with no tunnelling, diffusion or count of equivalent paths. Where two fragments meet, a constant is per site, and is to be multiplied by both coverages. The adsorbate's atoms vibrate harmonically on a rigid slab, with imaginary modes and those under 50 cm⁻¹ raised to that, which understates the entropy of what is loosely bound.", "°C": [200, 300, 400], "forward": {"rev-vdW-DF2_zero_point_change_to_the_top_eV": -0.03, "rev-vdW-DF2_prefactor_over_the_top_at_300_°C_per_s": "7.8e+12", "log10_rate_constant_per_s": {"rev-vdW-DF2": [11.0, 11.4, 11.6], "r²SCAN+rVV10": [10.4, 10.9, 11.2], "optB88-vdW": [11.1, 11.5, 11.7], "RPBE": [11.1, 11.5, 11.7], "range": [0.7, 0.6, 0.5], "range_without_RPBE": [0.7, 0.6, 0.5]}}, "backward": {"rev-vdW-DF2_zero_point_change_to_the_top_eV": -0.01, "rev-vdW-DF2_prefactor_over_the_top_at_300_°C_per_s": "3.3e+12", "log10_rate_constant_per_s": {"rev-vdW-DF2": [3.0, 4.6, 5.8], "r²SCAN+rVV10": [1.4, 3.4, 4.7], "optB88-vdW": [3.2, 4.8, 6.0], "RPBE": [3.0, 4.6, 5.8], "range": [1.8, 1.4, 1.3], "range_without_RPBE": [1.8, 1.4, 1.3]}}}, "in_rev-vdW-DF2": {"apart": {"Si(CH3)(OH)*": "Si to 3 Mo; O to 2 Mo", "SiCH3*": "Si to 4 Mo", "OH*": "O to 3 Mo"}, "along_the_path": {"before": {"eV_against_the_top_on_the_structures_mesh": -0.22, "parting_Si5–O6_Å": 1.85, "bonded": "Si to 3 Mo; O to 2 Mo"}, "top": {"eV_against_the_top_on_the_structures_mesh": 0.0, "parting_Si5–O6_Å": 2.44, "bonded": "Si to 3 Mo; O to 2 Mo"}, "after": {"eV_against_the_top_on_the_structures_mesh": -0.78, "parting_Si5–O6_Å": 4.04, "bonded": "Si to 4 Mo; O to 2 Mo"}}, "at_the_top": {"bonds_to_the_slab_Å": {"Si5–Mo(s)": [2.45, 2.46, 3.01], "O6–Mo(s)": [2.17, 2.21]}, "own_bonds_Å": {"C1–H2": 1.1, "C1–H3": 1.1, "C1–H4": 1.1, "C1–Si5": 1.88, "O6–H7": 0.98}, "bader_charge_e": -0.58, "bader_charges_e": {"C1": -0.72, "H2": 0.03, "H3": 0.03, "H4": 0.03, "Si5": 0.68, "O6": -1.19, "H7": 0.55}, "work_function_eV": {"clean": 4.84, "with_it": 4.31}, "d_band_centre_of_the_bonded_atoms_when_clean_eV": -0.21, "largest_move_of_a_slab_atom_Å": 0.16, "wavenumbers_cm-1": "143i 74 89 109 145 202 243 273 409 610 652 694 734 736 1209 1391 1394 2941 3024 3034 3547", "structure_Å": "C1 0.00 0.00 3.82; H2 -0.76 -0.70 4.21; H3 -0.23 1.01 4.18; H4 0.99 -0.29 4.19; Si5 -0.03 0.03 1.94; O6 0.75 -2.28 1.79; H7 0.74 -3.05 2.39; Mo(s) -0.60 -2.28 0.10; Mo(s) -1.57 0.21 0.03; Mo(s) 1.37 0.31 -0.05; Mo(s) 2.17 -2.38 0.11"}}, "run_times": ["a search for a fragment's poses with the learned potential PET-MAD (71 atoms): 316 s on 16 vCPUs (Intel Xeon).", "a search for a step's saddles with the learned potential PET-MAD (71 atoms): 403 s on 16 vCPUs (Intel Xeon).", "rev-vdW-DF2 search for a saddle and its ends in our DFT code, with the learned potential PET-MAD choosing the steps, 2 runs (71 atoms): 1,012 to 1,020 s each on 16 vCPUs (Intel Xeon).", "rev-vdW-DF2 relaxation of a slab in our DFT code (64 atoms): 29 s on 16 vCPUs (AMD EPYC).", "rev-vdW-DF2 single point on a slab in our DFT code, with a search for lower electronic states, 3 runs (64 to 71 atoms): 20 to 457 s each on 16 vCPUs (AMD EPYC, Intel Xeon).", "r²SCAN+rVV10 single point on a slab in our DFT code, with a search for lower electronic states, 2 runs (64 to 71 atoms): 166 to 167 s each on 16 vCPUs (AMD EPYC).", "optB88-vdW single point on a slab in our DFT code, with a search for lower electronic states, 2 runs (64 to 71 atoms): 41 to 61 s each on 16 vCPUs (AMD EPYC).", "RPBE single point on a slab in our DFT code, with a search for lower electronic states, 2 runs (64 to 71 atoms): 43 to 45 s each on 16 vCPUs (AMD EPYC).", "searches for saddles and their ends with a learned potential, and not DFT (71 atoms): 20 s on one shared H100.", "rev-vdW-DF2 force constants of an adsorbate by finite differences in our DFT code, 2 runs (71 atoms): 269 to 533 s each on 16 vCPUs (AMD EPYC)."]}